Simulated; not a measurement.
{"formula": "Sr6Bi2AsP", "space_group": "P2_1/c", "property": "band gap under pressure", "method": {"name": "r²SCAN+rVV10, from cells of slightly less and more volume with the shape and atoms relaxed, at 0 K", "program": "dft", "known_error": "In our tests of r²SCAN on nine mostly stiff crystals without moments, the gap's dE/d ln V was on average 1.0 eV from the measured one and its dE/dP 7 meV per GPa, though a soft crystal's error per GPa can be many times that."}, "notes": ["The slopes leave out spin–orbit coupling, which can change them.", "The remaining notes are on the crystal's structure and ground state.", "Without spin–orbit coupling, the gap in r²SCAN+rVV10 of a compound of Pb, Bi or Po can be far wider than the real one, as it is in PbTe and Bi₂Te₃.", "With spin–orbit coupling a gap in r²SCAN+rVV10 is usually too narrow, so it needn't be nearer the real one than the gap without."], "structure": {"cell": {"a": 7.91, "b": 8.39, "c": 13.8, "beta": 124.96}, "sites": [["Sr", "4e", 0.136, 0.1923, 0.4429], ["Sr", "4e", 0.2541, 0.6968, 0.4422], ["Sr", "4e", 0.3669, 0.0479, 0.2524], ["Bi", "4e", 0.2286, 0.0711, 0.7499], ["As", "2a", 0, 0, 0], ["P", "2d", 0.5, 0, 0.5]], "relaxed_in": "r²SCAN+rVV10", "starting_structure": "a calculated one from the Alexandria database"}, "values": {"gap_slope_with_pressure_meV_per_GPa": 66.2, "gap_slope_with_log_volume_eV": -2.21, "least_direct_gap_slope_with_log_volume_eV": -2.21, "hydrostatic_bulk_modulus_GPa": 33.4}, "ground_state": {"method": "r²SCAN+rVV10", "program": "dft", "energy_above_hull_meV_per_atom": 4, "band_gap_eV": 1.02, "band_gap_with_spin_orbit_eV": 0.79, "magnetic_order": "none"}, "notes_on_the_results": {"notes": ["With 2% less and more volume (steps of 0.02 in ln V), and the shape and atoms relaxed, the pressure changes by +0.69 and −0.64 GPa, which is a bulk modulus of 33.4 GPa. Each 1% of volume changes a by 0.40%, b by 0.24% and c by 0.38%, and the angles too.", "The r²SCAN+rVV10 gap changes by +43 meV when squeezed and by −45 meV when stretched, so dE/d ln V is −2.21 eV and dE/dP is 66.2 meV per GPa.", "The gap stays direct, so the least direct gap has nearly the same slope."]}, "run_times": {"this_property": ["r²SCAN+rVV10 relaxation in a fixed cell, 9 runs (20 atoms, 60 k-points): from 15 s (1 step) to 45 s (3 steps) on 16 vCPUs, summing to 4.2 min.", "r²SCAN+rVV10 single point with band energies, 3 runs (20 atoms): from 12 s (36 k-points, bands at 21 k-points) to 16 s (18 k-points, bands at 47 k-points) on 16 vCPUs (AMD EPYC), summing to 41 s.", "Together these used 79 vCPU-minutes."]}}